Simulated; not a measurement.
{"formula": "FeIn2Te4", "space_group": "I-42m", "property": "electric field gradients and quadrupole couplings", "method": {"name": "r²SCAN+rVV10", "program": "dft", "known_error": "In our tests on 74 crystals, none a known magnet or with a U, 83 quadrupole couplings lay typically 10% from the measured ones, but small ones can be far off, and in four salts with nearly degenerate d orbitals Fe's Mössbauer splittings were mostly 1.6 to 3 times too large."}, "notes": ["The gradients are for atoms at rest. Vzz is the tensor's principal value of largest size. A coupling is the size of eQVzz/h, for the isotope's tabulated quadrupole moment Q (Stone, IAEA, INDC(NDS)-0833, 2021).", "Spin–orbit coupling is left out, which can move the gradients at and beside In and Te. In our tests it moved some heavy elements' by next to nothing, and Bi's in Bi₂Se₃ by over half.", "The gradients are those of the magnetic state, whose order, uneven filling of the orbitals or slight distortion can give a site a gradient or an asymmetry that the structure's symmetry forbids. Where it makes a site's atoms differ, the largest is given. An NQR line leaves out the hyperfine field of that order, which would split it.", "The remaining notes are on the crystal's structure and ground state.", "Without a U, the gap in r²SCAN+rVV10 of a compound with moments on an open d shell can be several times too narrow.", "r²SCAN+rVV10 can choose the wrong magnetic order, or give one to a crystal that really has none."], "values": {"sites": {"Fe": {"Vzz_1e21_V_per_m2": 15.1, "asymmetry": 0.01}, "In": {"Vzz_1e21_V_per_m2": -1.85, "asymmetry": 0.02, "Vzz_axis": "along c", "isotope": "115In", "quadrupole_coupling_size_MHz": 34.6, "highest_NQR_line_MHz": 5.77}, "Te": {"Vzz_1e21_V_per_m2": -28.9, "asymmetry": 0.49}}}, "structure": {"cell": {"a": 6.184, "c": 12.342}, "sites": [["Fe", "2a", 0, 0, 0], ["In", "4d", 0, 0.5, 0.25], ["Te", "8i", 0.2398, 0.2398, 0.3924]], "relaxed_in": "r²SCAN+rVV10", "starting_structure": "a calculated one from the Alexandria database"}, "ground_state": {"method": "r²SCAN+rVV10", "program": "dft", "energy_above_hull_meV_per_atom": 28, "magnetic_order": "antiferromagnetic"}, "notes_on_the_results": {"notes": ["Among the atoms of In, Vzz lies along 2 different directions.", "By Löwdin's projections, In's p orbital along the axis of Vzz holds 0.60 electrons, and the two across it 0.58 each on average. These counts move charge from anions to cations, so they compare only between sites with like neighbours, and to about 0.03 electron. In our tests an imbalance of under 0.2 electron followed the gradient poorly."]}, "run_times": {"this_property": ["r²SCAN+rVV10 single point with electric field gradients (14 atoms, 108 k-points, spin-polarised): 67 s on 16 vCPUs (AMD EPYC).", "r²SCAN+rVV10 single point (14 atoms, 108 k-points, spin-polarised): 72 s on 16 vCPUs (AMD EPYC).", "Together these used 37 vCPU-minutes."]}}